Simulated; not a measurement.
{"formula": "HfW2O8", "space_group": "P2_13", "property": "electric field gradients and quadrupole couplings", "method": {"name": "r²SCAN", "program": "dft", "known_error": "In our tests on 74 crystals, 83 quadrupole couplings of various elements lay typically 10% from the measured ones, and within 25% four times in five, though small ones can be far off."}, "notes": ["The gradients are for atoms at rest. Vzz is the tensor's principal value of largest size. A coupling is the size of eQVzz/h, for the isotope's tabulated quadrupole moment Q (Stone, IAEA, INDC(NDS)-0833, 2021). A site's number counts its element's sites in the structure's order.", "Spin–orbit coupling is left out, which can move the gradients at and beside Hf and W. In our tests it moved some heavy elements' by next to nothing, and Bi's in Bi₂Se₃ by over half.", "We haven't compared a gradient at W1 and W2 with measurement, so the known error doesn't cover it.", "The remaining notes are on the crystal's structure and ground state.", "In a wide-gap oxide of Ti, V, Nb, Ta, Mo or W, the gap in r²SCAN is typically 0 to 15% below the measured edge of absorption, by our tests."], "caution": "Some of these results are doubtful; see the notes after them.", "structure": {"cell": {"a": 9.171}, "sites": [["Hf", "4a", 0.2515, 0.2515, 0.2515], ["W", "4a", 0.5913, 0.5913, 0.5913], ["W", "4a", 0.8509, 0.8509, 0.8509], ["O", "4a", 0.4834, 0.4834, 0.4834], ["O", "4a", 0.7418, 0.7418, 0.7418], ["O", "12b", 0.038, 0.8069, 0.8178], ["O", "12b", 0.0446, 0.3028, 0.188]], "relaxed_in": "r²SCAN", "starting_structure": "a calculated one from the Materials Project"}, "values": {"sites": {"Hf": {"Vzz_1e21_V_per_m2": 6.57, "asymmetry": 0.0, "isotope": "177Hf", "quadrupole_coupling_size_MHz": 536, "highest_NQR_line_MHz": 115}, "W1": {"Vzz_1e21_V_per_m2": 11.8, "asymmetry": 0.0}, "W2": {"Vzz_1e21_V_per_m2": 2.07, "asymmetry": 0.0}, "O1": {"Vzz_1e21_V_per_m2": -2.48, "asymmetry": 0.0, "Vzz_axis": "along ⟨111⟩ (towards a neighbouring W)", "isotope": "17O", "quadrupole_coupling_size_MHz": 1.53, "highest_NQR_line_MHz": 0.46}, "O2": {"Vzz_1e21_V_per_m2": 2.16, "asymmetry": 0.0, "Vzz_axis": "along ⟨111⟩ (towards a neighbouring W)", "isotope": "17O", "quadrupole_coupling_size_MHz": 1.33, "highest_NQR_line_MHz": 0.4}, "O3": {"Vzz_1e21_V_per_m2": 3.44, "asymmetry": 0.21, "Vzz_axis": "towards a neighbouring W", "isotope": "17O", "quadrupole_coupling_size_MHz": 2.13, "highest_NQR_line_MHz": 0.634}, "O4": {"Vzz_1e21_V_per_m2": 3.79, "asymmetry": 0.84, "Vzz_axis": "towards a neighbouring W", "isotope": "17O", "quadrupole_coupling_size_MHz": 2.35, "highest_NQR_line_MHz": 0.637}}}, "ground_state": {"method": "r²SCAN", "program": "dft", "energy_above_hull_meV_per_atom": 40, "magnetic_order": "none"}, "notes_on_the_results": {"notes": ["By Löwdin's projections, O1's p orbital along the axis of Vzz holds 1.58 electrons, and the two across it 1.57 each on average; O3's p orbital along the axis of Vzz holds 1.56 electrons, and the two across it 1.67 each on average; O4's p orbital along the axis of Vzz holds 1.56 electrons, and the two across it 1.68 each on average. These counts move charge from anions to cations, so they compare only between sites with like neighbours, and to about 0.03 electron. In our tests an imbalance of under 0.2 electron followed the gradient poorly.", "Where the asymmetry is near 1, Vzz's sign and axis say little."]}, "run_times": {"this_property": ["r²SCAN single point with electric field gradients (44 atoms, 54 k-points): 18 s on 16 vCPUs (AMD EPYC).", "r²SCAN single point (44 atoms, 54 k-points): 21 s on 16 vCPUs (AMD EPYC).", "Together these used 10 vCPU-minutes."]}}